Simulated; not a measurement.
{"formula": "Y2MnInC", "space_group": "P4/mmm", "property": "altermagnetism and spin splitting", "method": {"name": "r²SCAN", "program": "dft", "known_error": "Its classing of a given order agreed with a second analysis for all 137 antiferromagnets in our tests, so it is as sure as the calculated order and structure."}, "notes": ["In the calculated order, spins are opposed in all of the Mn–Mn pairs at 4.04 Å and in none at 5.00 Å. The real crystal's pattern can be another.", "The remaining notes are on the crystal's structure and ground state.", "r²SCAN can give a metal moments that are too large, or that the real one lacks, and can choose the wrong order."], "structure": {"cell": {"a": 5, "c": 4.038}, "sites": [["Y", "2e", 0, 0.5, 0.5], ["Mn", "1a", 0, 0, 0], ["In", "1c", 0.5, 0.5, 0], ["C", "1b", 0, 0, 0.5]], "relaxed_in": "r²SCAN", "starting_structure": "a calculated one from the Alexandria database"}, "values": {"is_altermagnet": false, "largest_spin_moment_within_a_sphere_μB": 3.21}, "ground_state": {"method": "r²SCAN", "program": "dft", "energy_above_hull_meV_per_atom": 0, "magnetic_order": "antiferromagnetic"}, "notes_on_the_results": {"notes": ["It isn't an altermagnet, since a translation takes one spin's atoms to the other's, which makes the two spins' bands the same at every k-point. None of the orders that were searched is one."]}}